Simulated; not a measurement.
{"formula": "CoWO3F2", "space_group": "Cmcm", "property": "magnetic ground state among collinear orders", "method": {"name": "r²SCAN+U (U = 2.3 eV on Co and 3 eV on W)", "program": "dft", "known_error": "On oxides and halides with a U in our tests, it told rightly whether a magnet has a net moment or is an antiferromagnet in 158 of 184, missed measured ordered moments by 0.3 μB on average, and gave an order to 10 of 11 that really have none. Its competing phases and elements may have used any of our builds. Put on one zero, their energies agreed within 0.13 meV per atom in nine of ten, but about one magnetic run in fifty ended in another state."}, "notes": ["The moments are spins alone, and a site's is that within a sphere whose radius is about 0.4 of its atom's shortest bond.", "The values with spin–orbit coupling rest on a further run, with no atom moved and the spins started along c. All the others leave it out.", "In our tests on oxides, the gap in r²SCAN with a U missed measured ones by 0.5 eV on average, and was about as often too wide as too narrow."], "caution": "Some of these results are doubtful; see the notes after them.", "structure": {"cell": {"a": 3.625, "b": 10.15, "c": 9.647}, "sites": [["Co", "4a", 0, 0, 0], ["W", "4c", 0, 0.2707, 0.25], ["O", "4c", 0, 0.8199, 0.25], ["O", "8f", 0, 0.1605, 0.1105], ["F", "8f", 0, 0.4319, 0.1072]], "relaxed_in": "r²SCAN+U (U = 2.3 eV on Co and 3 eV on W)", "starting_structure": "a calculated one from the Open Quantum Materials Database"}, "values": {"magnetic_order": "antiferromagnetic", "kind_of_order_is_decided_in_this_method": true, "net_moment_μB_per_formula_unit": 0.0, "site_moments_μB": {"Co": [2.59, -2.59]}, "with_spin_orbit": {"sizes_of_spin_moments_μB": {"Co": 2.59}}, "without_it_on_the_same_k_points": {"sizes_of_spin_moments_μB": {"Co": 2.59}}, "list_of_orders": [{"order": "the ground state's order (spins opposed in all of the Co–Co pairs at 3.62 Å, all at 4.82 Å and half at 5.39 Å)", "energy_meV_per_magnetic_atom": -4.9}, {"order": "spins opposed in all of the Co–Co pairs at 3.62 Å, half at 4.82 Å and half at 5.39 Å", "energy_meV_per_magnetic_atom": -3.8}, {"order": "spins opposed in all of the Co–Co pairs at 3.62 Å, none at 4.82 Å and half at 5.39 Å", "energy_meV_per_magnetic_atom": -2.8}, {"order": "spins opposed in none of the Co–Co pairs at 3.62 Å, all at 4.82 Å and none at 5.39 Å", "energy_meV_per_magnetic_atom": -2.6}, {"order": "parallel spins", "energy_meV_per_magnetic_atom": 0}]}, "ground_state": {"method": "r²SCAN+U", "program": "dft", "energy_above_hull_meV_per_atom": 17}, "notes_on_the_results": {"notes": ["By their coarse meshes of k-points, the list's energies can be several meV off.", "The crystal's relaxation began in space group P2_1/m with 14 atoms in the primitive cell, and ended within 0.03 Å of the higher symmetry of space group Cmcm.", "Spins are opposed in all of the Co–Co pairs at 3.62 Å and in all at 4.82 Å.", "This is the lowest state found from ten collinear starts. The list's distances and energies, per Co, are from rougher runs with fewer k-points, on the structure relaxed from parallel spins. With the two compared states relaxed and with the full k-points, this state lies 4.9 meV per Co below parallel spins. The list leaves out further states, from −2.0 up.", "The electrons with a U may settle in several states, and this is the lowest that a search found in this cell."]}}